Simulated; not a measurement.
{"material": "amorphous SiO₂/largely crystalline HfO₂ with an oxide layer of 75% Nb and 25% Mg", "family": "dipole layers between amorphous silica and largely crystalline hafnia", "design": {"dopant": "Mg", "codopant": "Nb", "share": 75}, "added_cations_1e14_per_cm2": {"Mg": 1.81, "Nb": 5.44}, "method": "Learned potentials made this structure. NEP89 quenched the two films, and PET-MAD relaxed them, and then, with every mass set to 25 u, melted the middle of the stack at 5000 K, held it at 3200 K for 4.5 ps, cooled it to 1400 K in 9 ps and then to 100 K, and relaxed it. r²SCAN at 500 eV (PAW, Γ point, dipole correction) then relaxed it for up to 12 steps, towards 0.12 eV/Å. Atoms tagged 0 stayed where the potentials put them, and those tagged 2 moved as one body. The undoped stacks' and crystalline oxides' values were calculated beforehand in the DFT code, with the same PAW files. A threshold shift is the vacuum step of a blank, which is the same stack with a layer of HfO₂, less this stack's.", "check_against_measurements": "This method missed its check: for six elements, differences between mean shifts were 0.32 V off, where 0.25 was allowed and predicting no change gives 0.44. That supports a large change's direction, and not its size. The other quantities are unchecked. No measured shift was compared for Nb.", "limits": "There is no silicon channel, gate metal or fixed charge, and the layer was put at the interface by hand. The potentials have no explicit long-range electrostatics. PET-MAD's energies favour large dipoles more than r²SCAN's do, so it probably exaggerates differences between layers. The slab's free faces can set its gap. The melt's height is fixed by an assumed volume for each oxide, which the added thickness mostly repeats.", "note": "This is one small glass. Its step scatters from glass to glass by 0.6 to 1.2 V, depending on the layer, so only the mean of many is a prediction. A state's shares are as the DFT code divides it among the atoms, and another division would give other shares.", "zero_of_the_shifts": "The blank only adds HfO₂ to HfO₂, which should shift nothing, yet its vacuum step lies 0.26 ± 0.05 V from that of the stack with no layer, for an unknown cause. So the zero of these shifts is unsure by about that much, and those from the blank were mostly more negative than the measured ones. This layer's mean shift is negative from the blank and positive from the stack with no layer, so the calculation doesn't show which way it moves a threshold.", "threshold_shift_of_all_cells_V": {"mean": -0.23, "standard_error": 0.07, "cells": 128, "mean_from_the_stack_with_no_layer": 0.035}, "r2SCAN": {"vacuum_step_hafnia_less_silica_eV": -1.645, "slab_gap_eV": 2.317, "highest_filled_state_shares": {"O": 0.94, "Si": 0.04, "Hf": 0.0, "Nb": 0.0, "Mg": 0.01}, "lowest_empty_state_shares": {"O": 0.31, "Si": 0.0, "Hf": 0.02, "Nb": 0.67, "Mg": 0.0}, "threshold_shift_V": 0.06, "largest_force_left_eV_per_angstrom": 0.115, "dopants": {"Mg": {"effective_coordination_number": 3.55, "oxygen_bond_angstrom": 1.941, "share_of_its_oxygens_on_Si": 0.86, "share_of_its_oxygens_on_Hf": 0.0}, "Nb": {"effective_coordination_number": 5.02, "oxygen_bond_angstrom": 1.942, "share_of_its_oxygens_on_Si": 0.25, "share_of_its_oxygens_on_Hf": 0.54}}, "Si_O_Si_bridges": 43, "oxygens_on_one_Si": 10, "O_O_bonds": 0}, "structure_from_the_learned_potentials": {"cell_angstrom": [10.5, 10.5, 29.0], "elements": "O O Si O O O O Si O O O Si O O O Si O Si Si O O O O O O O Si O Si Si O O O Si O O Si O Si O Si O O O O Si O O Si O Si O O O O Si O O Si O O Si Si O O Si Si O Si Si O O O Hf O Hf O Hf Hf Hf Hf Hf O O O O O Hf O O O O O O O Hf O Hf O Hf O Hf O O Hf O Hf O Hf O O O Hf O O O O Hf O O O O O Hf O Hf Hf O O O Hf O Hf O O O O Hf O Hf O O O O O O O O Nb O O O O Nb Nb Nb O Nb O O Nb O O Mg Mg O O O O", "tags": "0111011001111001111101001101100101010000011001100000110001111011000011011112221212222212111212112221222111221211112221221212112112111111222221211111111111111111111111111", "positions_angstrom": [[8.967, 6.445, 8.092], [10.13, 7.024, 11.768], [3.013, 3.617, 11.479], [5.033, 6.612, 9.769], [9.405, 0.626, 7.978], [7.294, 9.571, 16.583], [9.206, 5.032, 10.224], [9.169, 3.607, 6.224], [5.308, 5.463, 5.265], [6.894, 2.833, 13.224], [7.573, 8.083, 13.56], [6.912, 6.705, 13.296], [3.341, 7.693, 11.389], [7.286, 8.563, 7.856], [1.901, 3.538, 7.505], [1.114, 10.359, 13.307], [0.448, 1.001, 9.914], [2.046, 4.363, 8.884], [9.892, 10.34, 9.306], [2.737, 9.514, 9.581], [4.008, 9.13, 7.345], [3.659, 4.64, 8.92], [6.119, 5.39, 7.697], [0.86, 5.498, 8.766], [8.363, 1.61, 15.153], [6.381, 1.643, 10.797], [3.455, 10.267, 8.341], [8.871, 2.303, 11.434], [3.223, 9.289, 11.11], [6.698, 5.622, 6.146], [3.082, 10.198, 5.183], [0.5, 1.203, 12.618], [2.336, 0.606, 7.517], [10.053, 1.221, 11.296], [7.866, 4.524, 5.798], [2.413, 3.427, 12.992], [9.377, 0.523, 6.352], [7.292, 7.122, 5.79], [1.704, 3.716, 5.903], [3.676, 7.601, 5.05], [1.979, 0.696, 5.922], [2.008, 9.622, 12.126], [5.508, 6.792, 12.454], [3.804, 6.419, 7.229], [4.608, 0.813, 8.863], [6.908, 2.323, 14.761], [3.915, 2.341, 11.06], [8.884, 2.026, 5.899], [8.414, 7.812, 8.767], [9.402, 3.874, 7.809], [4.685, 5.792, 8.42], [0.396, 0.261, 5.774], [1.829, 3.674, 10.346], [3.908, 1.23, 17.078], [2.661, 4.949, 5.34], [9.754, 5.168, 8.714], [0.123, 4.007, 5.541], [6.736, 3.492, 15.909], [7.427, 1.754, 12.075], [3.765, 5.057, 11.541], [7.986, 7.405, 10.278], [7.172, 8.71, 6.222], [8.844, 6.284, 11.221], [9.241, 10.278, 10.86], [8.358, 9.813, 5.853], [4.127, 9.036, 5.728], [3.829, 6.07, 5.647], [2.122, 2.226, 5.346], [4.463, 6.493, 11.306], [4.878, 1.166, 10.488], [5.762, 9.239, 5.556], [9.763, 8.79, 8.851], [6.993, 1.354, 17.408], [7.357, 3.281, 18.297], [5.5, 10.069, 18.51], [3.833, 9.427, 22.416], [0.331, 5.546, 23.896], [2.08, 1.59, 23.519], [3.91, 8.501, 18.612], [7.328, 4.183, 22.426], [5.693, 5.898, 19.745], [2.081, 6.842, 23.524], [9.071, 5.593, 21.944], [7.333, 7.99, 23.95], [9.069, 0.342, 21.933], [0.331, 7.988, 23.946], [3.597, 9.607, 20.268], [0.33, 4.18, 22.421], [5.492, 2.723, 18.844], [0.293, 1.792, 20.185], [9.025, 7.359, 18.287], [5.584, 8.312, 22.135], [1.916, 2.361, 15.614], [2.08, 5.592, 21.94], [0.361, 9.667, 20.227], [0.345, 8.355, 18.44], [7.328, 2.738, 23.948], [7.33, 9.429, 22.416], [9.077, 3.066, 22.132], [9.056, 5.884, 19.811], [9.08, 8.312, 22.132], [0.33, 9.428, 22.417], [7.325, 0.296, 23.89], [0.263, 4.476, 20.35], [7.396, 8.546, 18.635], [0.715, 7.976, 16.436], [9.076, 1.592, 23.518], [5.579, 3.066, 22.134], [2.0, 0.533, 19.846], [5.582, 5.594, 21.942], [3.672, 1.658, 20.019], [5.676, 7.536, 18.335], [0.259, 3.278, 18.749], [7.399, 9.787, 20.262], [3.832, 0.293, 23.889], [2.082, 3.063, 22.129], [0.331, 2.736, 23.941], [9.12, 0.658, 19.894], [5.578, 0.343, 21.93], [3.831, 7.987, 23.946], [7.312, 4.5, 20.182], [2.081, 8.313, 22.132], [2.311, 7.504, 14.163], [5.582, 6.842, 23.529], [7.354, 7.049, 20.122], [3.548, 3.096, 18.449], [5.579, 1.588, 23.519], [4.114, 9.204, 16.444], [1.904, 4.468, 18.373], [0.323, 0.295, 23.889], [5.657, 0.992, 19.938], [9.231, 1.968, 18.062], [2.191, 5.874, 19.822], [10.453, 9.296, 13.528], [2.258, 7.3, 18.231], [0.391, 6.94, 19.912], [7.328, 5.546, 23.906], [9.08, 6.843, 23.528], [3.828, 2.735, 23.948], [3.831, 4.179, 22.423], [2.078, 0.34, 21.936], [4.064, 6.477, 16.303], [3.831, 5.545, 23.898], [3.931, 6.968, 20.04], [7.509, 1.878, 20.005], [7.629, 0.406, 12.839], [9.184, 9.854, 18.304], [7.852, 5.721, 12.375], [5.336, 0.1, 16.536], [4.487, 4.463, 14.352], [6.54, 6.045, 14.781], [4.499, 10.27, 11.298], [2.019, 9.872, 18.092], [1.928, 0.609, 16.409], [5.418, 5.147, 15.958], [8.58, 0.533, 16.67], [1.774, 1.92, 18.181], [2.785, 3.832, 14.844], [2.099, 0.008, 14.603], [0.099, 0.444, 16.375], [2.206, 6.997, 15.855], [3.852, 4.461, 20.105], [9.136, 4.496, 18.299], [8.635, 9.318, 12.687], [1.016, 7.766, 12.726], [5.758, 1.15, 15.004], [1.642, 5.21, 15.442], [3.912, 3.822, 16.591], [6.12, 5.02, 17.864]]}, "structure_after_r2SCAN": {"cell_angstrom": [10.5, 10.5, 29.0], "elements": "O O Si O O O O Si O O O Si O O O Si O Si Si O O O O O O O Si O Si Si O O O Si O O Si O Si O Si O O O O Si O O Si O Si O O O O Si O O Si O O Si Si O O Si Si O Si Si O O O Hf O Hf O Hf Hf Hf Hf Hf O O O O O Hf O O O O O O O Hf O Hf O Hf O Hf O O Hf O Hf O Hf O O O Hf O O O O Hf O O O O O Hf O Hf Hf O O O Hf O Hf O O O O Hf O Hf O O O O O O O O Nb O O O O Nb Nb Nb O Nb O O Nb O O Mg Mg O O O O", "tags": "0111011001111001111101001101100101010000011001100000110001111011000011011112221212222212111212112221222111221211112221221212112112111111222221211111111111111111111111111", "positions_angstrom": [[8.967, 6.445, 8.092], [10.068, 6.941, 11.752], [2.949, 3.606, 11.441], [4.999, 6.603, 9.782], [9.405, 0.626, 7.978], [7.09, 9.428, 16.412], [9.16, 4.994, 10.2], [9.169, 3.607, 6.224], [5.308, 5.463, 5.265], [6.781, 2.791, 13.166], [7.498, 8.022, 13.521], [6.832, 6.642, 13.264], [3.299, 7.722, 11.374], [7.286, 8.563, 7.856], [1.901, 3.538, 7.505], [0.99, 10.33, 13.223], [0.412, 0.978, 9.935], [2.043, 4.362, 8.87], [9.867, 10.333, 9.297], [2.714, 9.512, 9.556], [4.008, 9.13, 7.345], [3.654, 4.638, 8.917], [6.119, 5.39, 7.697], [0.86, 5.498, 8.766], [8.23, 1.55, 15.073], [6.36, 1.608, 10.745], [3.455, 10.267, 8.341], [8.802, 2.316, 11.406], [3.166, 9.311, 11.091], [6.698, 5.622, 6.146], [3.082, 10.198, 5.183], [0.374, 1.198, 12.608], [2.336, 0.606, 7.517], [9.962, 1.214, 11.27], [7.866, 4.524, 5.798], [2.311, 3.337, 12.916], [9.377, 0.523, 6.352], [7.292, 7.122, 5.79], [1.704, 3.716, 5.903], [3.676, 7.601, 5.05], [1.979, 0.696, 5.922], [1.89, 9.622, 12.036], [5.411, 6.73, 12.465], [3.804, 6.419, 7.229], [4.608, 0.813, 8.863], [6.762, 2.219, 14.679], [3.933, 2.395, 11.028], [8.884, 2.026, 5.899], [8.414, 7.812, 8.767], [9.402, 3.874, 7.809], [4.685, 5.792, 8.42], [0.396, 0.261, 5.774], [1.786, 3.619, 10.293], [3.712, 1.092, 16.911], [2.661, 4.949, 5.34], [9.754, 5.168, 8.714], [0.123, 4.007, 5.541], [6.571, 3.358, 15.853], [7.37, 1.735, 12.031], [3.602, 5.092, 11.529], [7.959, 7.396, 10.268], [7.172, 8.71, 6.222], [8.775, 6.234, 11.194], [9.133, 10.289, 10.804], [8.358, 9.813, 5.853], [4.127, 9.036, 5.728], [3.829, 6.07, 5.647], [2.122, 2.226, 5.346], [4.378, 6.488, 11.296], [4.844, 1.178, 10.472], [5.762, 9.239, 5.556], [9.768, 8.778, 8.857], [6.798, 1.175, 17.281], [7.136, 3.139, 18.124], [5.277, 9.933, 18.34], [3.614, 9.309, 22.25], [0.113, 5.428, 23.73], [1.862, 1.472, 23.354], [3.702, 8.37, 18.469], [7.11, 4.065, 22.26], [5.483, 5.776, 19.601], [1.863, 6.724, 23.358], [8.853, 5.475, 21.778], [7.115, 7.873, 23.785], [8.85, 0.224, 21.767], [0.112, 7.87, 23.781], [3.401, 9.485, 20.117], [0.112, 4.062, 22.256], [5.291, 2.582, 18.687], [0.076, 1.664, 20.028], [8.81, 7.21, 18.11], [5.365, 8.194, 21.969], [1.684, 2.31, 15.537], [1.861, 5.474, 21.775], [0.153, 9.537, 20.06], [0.124, 8.219, 18.258], [7.11, 2.62, 23.783], [7.112, 9.311, 22.25], [8.859, 2.948, 21.966], [8.84, 5.748, 19.64], [8.861, 8.194, 21.966], [0.111, 9.31, 22.252], [7.107, 0.178, 23.724], [0.046, 4.353, 20.184], [7.186, 8.401, 18.472], [0.523, 7.865, 16.267], [8.858, 1.474, 23.352], [5.36, 2.948, 21.969], [1.791, 0.401, 19.694], [5.364, 5.477, 21.777], [3.466, 1.522, 19.86], [5.466, 7.404, 18.198], [0.043, 3.144, 18.591], [7.171, 9.666, 20.09], [3.614, 0.175, 23.723], [1.864, 2.945, 21.964], [0.112, 2.618, 23.776], [8.902, 0.532, 19.731], [5.359, 0.225, 21.765], [3.613, 7.869, 23.781], [7.097, 4.381, 20.035], [1.862, 8.195, 21.966], [2.241, 7.508, 14.06], [5.364, 6.724, 23.363], [7.153, 6.931, 19.967], [3.348, 2.966, 18.316], [5.36, 1.471, 23.353], [3.926, 9.055, 16.284], [1.691, 4.327, 18.225], [0.104, 0.177, 23.723], [5.457, 0.855, 19.772], [9.03, 1.811, 17.905], [1.975, 5.747, 19.652], [10.346, 9.252, 13.422], [2.06, 7.162, 18.053], [0.181, 6.811, 19.724], [7.109, 5.428, 23.74], [8.861, 6.725, 23.362], [3.609, 2.617, 23.783], [3.612, 4.061, 22.257], [1.859, 0.222, 21.77], [3.916, 6.359, 16.172], [3.612, 5.427, 23.732], [3.707, 6.845, 19.89], [7.304, 1.753, 19.849], [7.58, 0.382, 12.793], [8.966, 9.703, 18.156], [7.757, 5.667, 12.321], [5.156, -0.055, 16.371], [4.384, 4.28, 14.26], [6.46, 5.937, 14.726], [4.414, 10.316, 11.314], [1.839, 9.736, 17.947], [1.752, 0.529, 16.301], [5.255, 5.048, 15.836], [8.4, 0.383, 16.518], [1.574, 1.783, 18.049], [2.622, 3.737, 14.767], [1.988, -0.02, 14.499], [-0.08, 0.28, 16.268], [2.066, 6.943, 15.722], [3.646, 4.335, 19.95], [8.918, 4.346, 18.15], [8.528, 9.251, 12.58], [0.956, 7.754, 12.623], [5.609, 1.039, 14.874], [1.505, 5.165, 15.258], [3.738, 3.724, 16.485], [5.927, 4.901, 17.743]]}, "run_times": ["melt and quench of 2 cells with the learned potential PET-MAD, 64 runs (169 atoms): 3,470 to 7,090 s each on 4 vCPUs (AMD EPYC, Intel Xeon).", "r²SCAN relaxation, 128 runs (169 atoms): 114 to 1,054 s each on 16 vCPUs (AMD EPYC, Intel Xeon).", "HSE06 single point, 4 runs (169 atoms): 475 to 845 s each on 16 vCPUs (AMD EPYC, Intel Xeon)."]}